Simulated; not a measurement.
{"formula": "Sn3(PO4)2", "space_group": "C2/c", "property": "band gap", "method": {"name": "HSE06, without phonons or spin–orbit coupling, but for the values that name the coupling", "program": "dft", "known_error": "In our tests on 31 oxides and halides of Zn, Cd, Ga, In, Ge, Sn or Sb, HSE06's gap was nearly always narrower than the measured one, by 0.55 eV on average."}, "notes": ["HSE06's band edges were sought on its k-mesh, at points where the ground state's bands lie at or near their edges, and where its own levels pointed to a narrower gap. So a place that symmetry doesn't fix is usually taken from those bands, and is only rough.", "The change that spin–orbit coupling makes to the gap is from HSE06 made self-consistent with it.", "Coordinates of k are in the reciprocal axes of the conventional cell."], "values": {"band_gap_eV": 3.39, "gap_type": "indirect", "valence_top_at": "near k = (0.55, 0, −0.29)", "conduction_bottom_at": "zone-boundary point k = (1, 0, 0)", "least_direct_gap_eV": 3.84, "least_direct_gap_at": "near k = (0.89, 0, −0.69)", "band_gap_with_spin_orbit_eV": 3.37, "least_direct_gap_with_spin_orbit_eV": 3.82}, "structure": {"cell": {"a": 11.91, "b": 8.5, "c": 9.296, "beta": 118.34}, "sites": [["Sn", "4e", 0, 0.0871, 0.25], ["Sn", "8f", 0.1454, 0.4579, 0.9504], ["P", "8f", 0.2351, 0.2062, 0.6901], ["O", "8f", 0.1188, 0.2738, 0.244], ["O", "8f", 0.1593, 0.3559, 0.6152], ["O", "8f", 0.192, 0.0735, 0.5586], ["O", "8f", 0.2113, 0.1573, 0.833]], "relaxed_in": "r²SCAN", "starting_structure": "a guess, made by putting other elements into another crystal's structure, and relaxing or resizing it with learned potentials"}, "ground_state": {"method": "r²SCAN", "program": "dft", "energy_above_hull_meV_per_atom": 23, "band_gap_eV": 2.74, "band_gap_with_spin_orbit_eV": 2.72, "magnetic_order": "none"}, "notes_on_the_results": {"notes": ["The remaining notes are on the crystal's structure and ground state.", "The crystal lies 23 meV per atom above another structure of this formula, a measured one (COD 2106762) in space group P2_1/c."]}, "run_times": {"this_property": ["HSE06 single point with band energies, 2 runs (26 atoms): 18 s (12 k-points, bands at 2 k-points) and 41 s (30 k-points, bands at 7 k-points) on 16 vCPUs (AMD EPYC).", "HSE06+SOC single point with band energies (26 atoms, 12 k-points, bands at 2 k-points): 76 s on 32 vCPUs (AMD EPYC).", "Together these used 56 vCPU-minutes."]}}